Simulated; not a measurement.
{"formula": "SrMo2O4(AsO4)2", "space_group": "P2_1/c", "property": "lattice thermal conductivity", "of": {"temperature_K": 600}, "method": {"name": "the phonons' Boltzmann equation with three-phonon, four-phonon and isotope scattering, and wave-like tunnelling between branches, on forces from r²SCAN", "program": "The DFT code, phono3py 4.13 and FourPhonon 1.3, with our own scripts for the force constants", "known_error": "In our test of r²SCAN near 300 K on 7 crystals with such strongly damped phonons, it was typically a factor of 1.4 from the measured value, and mostly too low."}, "notes": ["The crystal is taken as perfectly ordered, and any mixing of its elements on one kind of site, as in a solid solution, would usually lower the conductivity, and greatly if their masses differ widely.", "The conductivity is a mean over directions, for the perfect lattice as it is at 0 K, whether or not that survives to this temperature.", "The force constants were fitted to the forces in 70 randomly displaced supercells, with Born charges found by perturbation theory with r²SCAN.", "The strongest bonds set the cubic forces' share, which says little of a loosely held atom.", "The carriers' medians are weighted by the heat that each mode carries, and that of the free path needn't be the product of the other two. These medians follow whichever modes still carry the heat, so more scattering can raise them.", "The carriers' speed along a direction is only its part that way, and the figures that name no direction are of the mean.", "Branches are counted from the lowest at each wavevector.", "The phonons' mesh has 147 wavevectors, and a listed mode's share of the heat is that of all its equivalent wavevectors together. The modes nearest Γ also stand for the longer waves that the mesh misses, so their shares, and those of the lowest frequencies, depend on the mesh. The four-phonon rates are sampled at random, so the lifetime and share of a mode that is scattered mostly that way can be far off.", "Tunnelling between branches is in the conductivity, and is left out of the shares of the heat and of the medians.", "The grains' walls are taken to scatter every phonon. The values by axis within one grain have the bulk crystal's tunnelling.", "Wavevectors q are in the reciprocal axes of the conventional cell.", "The remaining notes are on the crystal's structure and ground state.", "In a wide-gap oxide of Ti, V, Nb, Ta, Mo or W, the gap in r²SCAN is typically 0 to 15% below the measured edge of absorption, by our tests."], "caution": "Some of these results are doubtful; see the notes after them.", "values": {"conductivity_W_per_m_K": 1.1, "conductivity_by_axis_W_per_m_K": {"a": 1.6, "b": 0.79, "c": 1.0}, "principal_conductivities_W_per_m_K": [0.79, 1.0, 1.6], "isotopically_pure_conductivity_W_per_m_K": 1.1, "conductivity_in_100_nm_grains_W_per_m_K": 1.1, "conductivity_by_axis_within_one_100_nm_grain_W_per_m_K": {"a": 1.5, "b": 0.75, "c": 1.0}, "frequency_below_which_heat_is_carried_in_100_nm_grains_cm-1": {"50%": 71, "90%": 356}, "percent_of_heat_by_the_lowest_three_branches_in_100_nm_grains": 44, "lattice_thermal_diffusivity_mm2_per_s": 0.42, "isochoric_heat_capacity_MJ_per_m3_K": 2.66, "heat_carriers": {"median_free_path_nm": 2.1, "median_speed_km_per_s": 2.0, "median_lifetime_ps": 1.3, "percent_of_heat_capacity_that_carries_half_the_heat": 1.5}, "heat_carriers_along_the_best_direction": {"median_speed_km_per_s": 1.6, "median_lifetime_ps": 0.82, "percent_of_heat_capacity_that_carries_half_the_heat": 2.3}, "heat_carriers_along_the_worst_direction": {"median_speed_km_per_s": 1.4, "median_lifetime_ps": 2.0, "percent_of_heat_capacity_that_carries_half_the_heat": 0.44}, "frequency_below_which_heat_is_carried_cm-1": {"50%": 63, "90%": 350}, "percent_of_heat_by_frequency_cm-1": {"0 to 50": 42, "50 to 100": 21, "100 to 150": 9, "150 to 200": 5, "200 to 250": 3, "250 to 300": 5, "300 to 350": 4, "350 to 400": 4, "400 to 450": 1, "450 to 500": 1, "over 500": 4}, "percent_of_heat_by_branch": {"1": 17, "2": 23, "3": 7, "4": 3, "5": 3, "6": 2, "7 to 102": 45}, "modes_that_carry_the_most_heat": [{"branch": 1, "at": "q = (1/7, 1/7, 0)", "equivalent_wavevectors": 4, "frequency_cm-1": 26, "speed_km_per_s": 2.9, "lifetime_ps": 7.1, "percent_of_heat": 3.4}, {"branch": 2, "at": "q = (1/7, 0, 0)", "equivalent_wavevectors": 2, "frequency_cm-1": 21, "speed_km_per_s": 2.9, "lifetime_ps": 12, "percent_of_heat": 3.2}, {"branch": 2, "at": "q = (0, 0, 1/3)", "equivalent_wavevectors": 2, "frequency_cm-1": 28, "speed_km_per_s": 2.9, "lifetime_ps": 6.2, "percent_of_heat": 2.7}, {"branch": 2, "at": "q = (0, 1/7, 0)", "equivalent_wavevectors": 2, "frequency_cm-1": 18, "speed_km_per_s": 2.5, "lifetime_ps": 12, "percent_of_heat": 2.3}, {"branch": 3, "at": "q = (0, 1/7, 0)", "equivalent_wavevectors": 2, "frequency_cm-1": 28, "speed_km_per_s": 4.0, "lifetime_ps": 4.1, "percent_of_heat": 2.0}, {"branch": 2, "at": "q = (0, 1/7, 1/3)", "equivalent_wavevectors": 4, "frequency_cm-1": 37, "speed_km_per_s": 2.8, "lifetime_ps": 3.3, "percent_of_heat": 2.0}, {"branch": 1, "at": "q = (0, 1/7, 1/3)", "equivalent_wavevectors": 4, "frequency_cm-1": 27, "speed_km_per_s": 2.2, "lifetime_ps": 4.8, "percent_of_heat": 1.9}, {"branch": 1, "at": "q = (0, 0, 1/3)", "equivalent_wavevectors": 2, "frequency_cm-1": 28, "speed_km_per_s": 2.5, "lifetime_ps": 5.3, "percent_of_heat": 1.7}], "heat_capacity_weighted_anharmonic_linewidth_percent_of_frequency": 5.7, "cubic_forces_at_classical_thermal_displacements_percent_of_harmonic": 20, "four_phonon_percent_of_heat_carrying_phonons_scattering": 20, "tunnelling_percent_of_conductivity": 51}, "structure": {"cell": {"a": 6.581, "b": 6.876, "c": 10.543, "beta": 91.63}, "sites": [["Sr", "2a", 0, 0, 0], ["Mo", "4e", 0.2517, 0.0454, 0.6647], ["As", "4e", 0.2428, 0.041, 0.3454], ["O", "4e", 0.0477, 0.6198, 0.8405], ["O", "4e", 0.2125, 0.6787, 0.0963], ["O", "4e", 0.2243, 0.185, 0.4728], ["O", "4e", 0.2432, 0.1474, 0.2016], ["O", "4e", 0.2575, 0.5102, 0.3222], ["O", "4e", 0.4615, 0.5899, 0.8603]], "relaxed_in": "r²SCAN", "starting_structure": "a calculated one from the Materials Project"}, "ground_state": {"method": "r²SCAN", "program": "dft", "energy_above_hull_meV_per_atom": 23, "magnetic_order": "none"}, "notes_on_the_results": {"notes": ["The direction of the lowest principal value lies along b.", "The conductivity would be 15% higher without four-phonon scattering, and unchanged in the relaxation-time approximation.", "Our own correction for the longest sound waves, which phono3py's mesh samples poorly, gives 7% of the conductivity.", "Tunnelling isn't calculated again for the mean values without four-phonon scattering, with one isotope of each element and in grains, but is held at 0.58 W/(m K).", "By the fitted force constants, the lowest optical mode at Γ is 56 cm⁻¹, with 37% of its kinetic energy on Mo, 28% on O, 24% on Sr and 12% on As; and the lowest mode of the waves that double the cell, at q = (0, 0, 1/2), is 39 cm⁻¹, with 30% of its kinetic energy on Mo, 29% on O, 20% on As and 20% on Sr. Under 40 cm⁻¹ the fit can be off by tens of cm⁻¹, and can hide a weak instability.", "At 600 K its phonons are strongly damped. Heat then also shifts their frequencies, which is left out, and can change the value by a third or more.", "A separate calculation of its harmonic spectrum, by frozen waves, found no imaginary mode at its own wavevectors."]}, "run_times": {"this_property": ["Drawing of randomly displaced supercells: 4 s on 4 vCPUs (Intel Xeon).", "r²SCAN single point, 74 runs: from 11 s (102 atoms, 2 k-points) to 72 s (170 atoms, 6 k-points) on 16 vCPUs, summing to 30 min.", "r²SCAN DFPT permittivity and Born charges with their ground state (34 atoms, 24 k-points, further k-points of its own for the field's response): 50 s on 16 vCPUs (AMD EPYC).", "phono3py and FourPhonon, phonon Boltzmann transport with three-phonon scattering and randomly sampled four-phonon processes, after a fit of force constants to given forces (34 atoms, 147 three-phonon q-points): 13 min on 16 vCPUs (AMD EPYC).", "Together these used 12 vCPU-hours."]}}